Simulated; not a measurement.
{"formula": "Mg2TiFeRh4", "space_group": "P4/mmm", "property": "orbital make-up of the electronic states", "method": {"name": "r²SCAN, with Löwdin's projections of the states", "program": "our DFT code", "known_error": "In our tests on 61 crystals, our DFT code and VASP agreed within 0.05 eV on a centre and 1 point on a share nine times in ten, but another choice of orbitals often changes a share by 10 to 60% of itself, and typically moves a centre by 0.1 eV, or by 0.3 for an early metal's d and 0.7 for a metal's p."}, "notes": ["Our DFT code projects the states on free atoms' orbitals, made orthogonal by Löwdin's method, and our own script averages over energy, so counts and shares are approximate.", "A shell's centre is the mean energy of the middle 80% of its filled states, over all its element's atoms, and its marks are the means around their 10% and 90% points. Its count includes its share of the bonds, so a formally empty shell has one too.", "Energies are from the Fermi level, and states are counted down to −12 eV, or −17 for Ti 3d. A shell may have gaps between its marks, so its centre is a mean and needn't be a level. Weight in a distant band can pull a mark far out, and the centre too.", "Densities of states are of both spins, and are converged to about 5%, except beside narrow peaks and in dips. Those at the Fermi level are averaged over about 0.1 eV, so beside a steep edge they take in its tail.", "The rest of the states lies in shells that aren't named, such as most elements' outer s, or in no orbital, as between the atoms. Most metals' empty p shells aren't projected on, so their neighbours' counts and shares take in part of that weight.", "The remaining notes are on the crystal's structure and ground state.", "r²SCAN puts the magnetic metals Cr, Fe and Co too low in energy beside many of their compounds, so one that has been made can seem unstable, most of all where that element is among its competing phases.", "r²SCAN can give a metal moments that are too large, or that the real one lacks, and can choose the wrong order."], "values": {"filled_shells": {"Ti 3d": {"electrons_per_atom": 2.7, "centre_eV": -2.54, "lower_mark_eV": -4.3, "upper_mark_eV": -0.5}, "Fe 3d": {"electrons_per_atom": 6.4, "centre_eV": -3.72, "lower_mark_eV": -5.1, "upper_mark_eV": -1.2}, "Rh 4d": {"electrons_per_atom": 8.6, "centre_eV": -2.57, "lower_mark_eV": -4.3, "upper_mark_eV": -1.1}}, "states_at_the_fermi_level_per_eV_per_atom": 0.2, "mean_states_per_eV_per_atom_in_ranges_from_the_fermi_level": {"−1.5 to 0 eV": 0.82, "−0.3 to 0 eV": 0.33, "0 to 0.3 eV": 0.15, "0 to 1.5 eV": 0.6}, "shares_at_the_fermi_level_percent": {"Rh 4d": 30, "Ti 3d": 20, "Fe 3d": 11, "the rest": 39}, "states_at_the_fermi_level_per_eV_per_atom_of_its_element": {"Ti 3d": 0.33, "Fe 3d": 0.18, "Rh 4d": 0.12}}, "structure": {"cell": {"a": 4.307, "c": 6.107}, "sites": [["Mg", "1a", 0, 0, 0], ["Mg", "1d", 0.5, 0.5, 0.5], ["Ti", "1b", 0, 0, 0.5], ["Fe", "1c", 0.5, 0.5, 0], ["Rh", "4i", 0, 0.5, 0.2482]], "relaxed_in": "r²SCAN", "starting_structure": "a calculated one from the Open Quantum Materials Database"}, "ground_state": {"method": "r²SCAN", "program": "our DFT code", "energy_above_hull_meV_per_atom": 14, "magnetic_order": "ferromagnetic"}, "notes_on_the_results": {"notes": ["Within 1.5 eV of the Fermi level the density of states, per eV and atom and averaged over about 0.1 eV, is highest (1.51) at the lower end of that range. Within 1.5 eV of the Fermi level it is lowest (0.11) at +0.35 eV."]}, "run_times": {"this_property": ["Our DFT code, r²SCAN single point with density of states (8 atoms, 384 k-points, 2,475-point k-mesh for the density of states, spin-polarised): 30 s on 16 vCPUs (AMD EPYC)."]}}